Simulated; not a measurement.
{"formula": "C8H9F8N4NiP", "space_group": "C2/c", "property": "refractive index and optical absorption", "method": {"name": "r²SCAN+rVV10 by independent particles, moved to HSE06's gap, without excitons, local fields, phonons or spin–orbit coupling", "program": "dft", "known_error": "We have no test on magnets, and in our tests on 54 other crystals with direct gaps over 1.2 eV, it missed the refractive index measured below the gap by 3% on average."}, "notes": ["In a magnet one shift for all transitions is crude, and those within an ion's own shell, which colour many such crystals, are missing.", "The onsets share the error of HSE06's gap. In our tests on 44 magnetic insulators of 3d metals, HSE06 missed the measured gap, mostly an edge of absorption, by 0.7 eV on average, and was usually too wide.", "The remaining notes are on the crystal's structure and ground state.", "Without a U, the gap in r²SCAN+rVV10 of a compound with moments on an open d shell can be several times too narrow.", "r²SCAN+rVV10 can choose the wrong magnetic order, or give one to a crystal that really has none."], "caution": "Some of these results are doubtful; see the notes after them.", "values": {"refractive_index_at_long_wavelengths": 1.67, "electronic_permittivity": 2.78, "refractive_index_at_589_nm": 1.7, "refractive_index_at_589_nm_by_polarisation": {"at 39° from a": 1.64, "along b": 1.68, "at 29° from c": 1.77}, "birefringence_at_long_wavelengths": 0.128, "birefringence_at_589_nm": 0.138, "abbe_number": 30, "onset_of_direct_absorption_at_1_per_μm_eV": 3.97, "onset_above_band_gap_eV": 0.05, "onset_of_direct_absorption_at_10_per_μm_eV": 4.83, "direct_absorption_at_589_nm_per_μm": 0, "efficiency_of_an_ideal_solar_cell_0.5_μm_thick_by_direct_absorption_percent": 0.0}, "structure": {"cell": {"a": 9.93, "b": 9.668, "c": 12.109, "beta": 100.53}, "sites": [["Ni", "4a", 0, 0, 0], ["C", "8f", 0.1638, 0.2528, 0.0723], ["C", "8f", 0.1869, 0.1947, 0.4039], ["C", "8f", 0.2108, 0.2079, 0.5944], ["C", "8f", 0.2349, 0.1481, 0.9247], ["P", "4e", 0, 0.5523, 0.25], ["N", "8f", 0.1474, 0.1519, 0.498], ["N", "8f", 0.1485, 0.1505, 0.9971], ["H", "4e", 0, -0.0026, 0.25], ["H", "8f", 0.0941, 0.2571, 0.1311], ["H", "8f", 0.1367, 0.1508, 0.3251], ["H", "8f", 0.1788, 0.1744, 0.6705], ["H", "8f", 0.225, 0.0661, 0.8629], ["F", "4e", 0, 0.3834, 0.25], ["F", "4e", 0, 0.7197, 0.25], ["F", "8f", 0.0085, 0.4489, 0.8842], ["F", "8f", 0.0465, 0.0052, 0.1716], ["F", "8f", 0.1656, 0.4486, 0.7679]], "relaxed_in": "r²SCAN+rVV10", "starting_structure": "a measured one from the Crystallography Open Database"}, "ground_state": {"method": "r²SCAN+rVV10", "program": "dft", "energy_above_hull_meV_per_atom": 179, "magnetic_order": "antiferromagnetic"}, "notes_on_the_results": {"notes": ["Every transition is moved up by 1.55 eV, which makes the least direct gap 3.95 eV, as in HSE06. The band gap in HSE06 is 3.92 eV, and without phonons nothing is absorbed between the two.", "The transition across r²SCAN+rVV10's least direct gap is weak: its Kane energy 2|p|²/m is 0.02 eV, as a mean over polarisations. Several states lie at each end, and the Kane energy is summed over those at one end. The first transition at that point whose mean Kane energy is 1 eV or more lies 1.81 eV higher.", "Some polarisation reaches 1 per μm at 3.95 eV, but from 4.47 to 4.77 eV none does, and only at 5.21 eV do they all. The first polarisation lies along b and the last nearly perpendicular to the ab plane, 90° apart. In between, the strongest absorption falls back to 0.00 per μm, at 4.61 eV.", "Up to 11 eV, the mean ε₂, smoothed by 0.1 eV, has peaks of 1.5 at 4.9 eV, 5.7 at 5.9 eV, 4.5 at 7.0 eV and 1.7 at 9.0 eV.", "A weaker band lies below the main absorption, and the onset at 1 per μm may be either's.", "The remaining notes are on the crystal's structure and ground state.", "Its volume ends 7% smaller than in the measured structure from which it began."]}, "run_times": {"this_property": ["HSE06 single point with band energies (124 atoms, 6 k-points, bands at 3 k-points, spin-polarised): 90 s on 32 vCPUs (AMD EPYC).", "r²SCAN+rVV10 single point with independent-particle optics (124 atoms, 36 k-points, 18-point k-mesh for the optics, 585 bands, k·p interpolation between the k-points, spin-polarised): 4.3 min on 16 vCPUs (AMD EPYC).", "r²SCAN+rVV10 single point with independent-particle optics (124 atoms, 36 k-points, 1 k-point for the optics, 177 empty bands, spin-polarised): 6.3 min on 16 vCPUs (AMD EPYC).", "Together these used 3.6 vCPU-hours."]}}